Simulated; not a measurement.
{"formula": "Ta4AlC3", "space_group": "P6_3/mmc", "property": "the elastic constants, and the bulk, shear and Young's moduli, in a hybrid", "method": {"name": "small strains in a hybrid, starting from the crystal as relaxed in r²SCAN0", "program": "dft", "run_in": "r²SCAN0", "as_run": ["The DFT code strained the relaxed crystal in r²SCAN0. Its stresses are corrected for a coarse k-mesh by runs of r²SCAN. r²SCAN has next to no gap there, so that correction is rough. With unscreened exchange a metal's shear constants may be further off."], "in_general": "The crystal is strained slightly along each independent direction, in the hybrid that relaxed it and its own magnetic order. Each cell's atoms are relaxed on a coarse k-mesh, and r²SCAN's change of stress on a fine one corrects for that, except in a magnetic or correlated insulator, or where a strain nearly closes r²SCAN's gap. The moduli are Hill's means at 0 K. The DFT code relaxes the crystal and each strained cell's atoms, and gives the stresses. Our own scripts combine them and fit the constants.", "caveats": ["Two forms have this group. This is α, of the Ti₄AlN₃ type, and β is calculated apart."]}, "caution": "Some of these results are doubtful; see the notes after them.", "structure": {"cell": {"a": 3.114, "c": 24.051}, "sites": [["Ta", "4e", 0, 0, 0.1572], ["Ta", "4f", "1/3", "2/3", 0.0554], ["Al", "2c", "1/3", "2/3", 0.25], ["C", "2a", 0, 0, 0], ["C", "4f", "1/3", "2/3", 0.6077]], "relaxed_in": "r²SCAN0", "starting_structure": "a measured one from the Crystallography Open Database"}, "values": {"bulk_modulus_in_GPa": 263, "shear_modulus_in_GPa": 163, "Young's_modulus_in_GPa": 406}, "notes_on_the_results": {"notes": ["The DFT code strained the relaxed crystal in r²SCAN0. Its stresses are corrected for a coarse k-mesh by runs of r²SCAN. r²SCAN has next to no gap there, so that correction is rough. With unscreened exchange a metal's shear constants may be further off.", "Elastic constants in GPa (atoms relaxed under strains of about 2%, x along a and y in the plane of a and b): C₁₁ = 480, C₁₂ = 177, C₁₃ = 168, C₃₃ = 393, C₄₄ = 198.", "A polycrystal, by Hill's mean: bulk modulus 263 GPa, shear modulus 163 GPa, Young's modulus 406 GPa, Poisson's ratio 0.24.", "A strain moves atoms by up to 0.06 Å, so a constant may depend on the strain's size.", "With 162 k-points on the coarse mesh in place of 64, the bulk and shear moduli are 263 and 160 GPa, and single strains' stiffnesses move by up to 4%.", "Held at the hybrid's lattice and not its own, and with its atoms relaxed, r²SCAN gives a bulk modulus of 262 GPa and a shear modulus of 166 GPa."], "on_the_method": {"caveats": ["With 162 k-points on the coarse mesh in place of 64, the bulk and shear moduli are 263 and 160 GPa, and single strains' stiffnesses move by up to 4%."]}}, "run_times": {"this_calculation": ["r²SCAN relaxation in a fixed cell for the elastic constants, 5 runs (16 atoms, 972 k-points): from 17 s (5 steps) to 2.6 min (6 steps) on 16 vCPUs, summing to 4.9 min.", "r²SCAN0 relaxation in a fixed cell for the elastic constants, 4 runs (16 atoms, 64 k-points): from 2.0 min (6 steps) to 13 min (5 steps) on 16 vCPUs, summing to 26 min.", "r²SCAN single point for the elastic constants, 8 runs (16 atoms): from 5 s (64 k-points) to 14 s (162 k-points) on 4 vCPUs, summing to 67 s.", "r²SCAN single point for the elastic constants, 4 runs (16 atoms, 972 k-points): 4 to 28 s each on 16 vCPUs, summing to 54 s.", "r²SCAN0 single point for the elastic constants, 4 runs (16 atoms, 162 k-points): 1.7 to 4.5 min each on 16 vCPUs (AMD EPYC), summing to 12 min.", "Together these used 12 vCPU-hours."]}}